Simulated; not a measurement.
{"step": "HfN* → Hf* + N*", "face": "HfN(100)", "about": "Part of a network of reactions for the thermal atomic layer deposition of HfN on itself. The slab was cut from the crystal at rev-vdW-DF2's lattice (a = 4.529 Å), and is 6.9 Å thick, with its lowest 50% of atoms held and Hf and N outermost. In rev-vdW-DF2 it had the lowest surface energy of 6 endings with the film's own formula, of 6 low-index faces that aren't polar, each in its smallest cell. In rev-vdW-DF2's tests of this slab with Cl, CO and an adatom, a finer k-mesh than the energies' moved an energy of adsorption by up to 0.02 eV (1.1%), a wider cell (where the site was the same) by 0.01 eV (0.6%), and more held layers by 0.07 eV (3.0%), where the percentages are of those energies' mean size. Its low work function can bring the program's warning of density in the vacuum, but 7.5 Å more vacuum moved the energies of NH₃, NH₂ and Br by at most 0.001 eV (0.1% of their binding). Vibrations are taken on a rigid slab, so by the reduced mass the stretch of a bond to one of its N, other than H's, can be a quarter or more too low.", "method": "Plane-wave PAW DFT in our DFT code. rev-vdW-DF2 made the structures and vibrations, from starts that learned potentials proposed, and r²SCAN+rVV10, optB88-vdW and RPBE are single points on those structures. optB88-vdW is close kin to rev-vdW-DF2, so their agreement shows little, and RPBE has no dispersion, so it binds large fragments too weakly. A star marks what is adsorbed. Each fragment is alone in its cell on a clean face, where a film that grows is crowded and rough. Energies are electronic, with no zero-point energy unless they say so. The slab is Hf40N40, with its lowest 40 atoms held, in a cell of 1.03 nm² by 22.5 Å, with a dipole correction. Its k-mesh is 2×2 shifted for structures and 3×3 for energies, which are extrapolated from a Gaussian smearing of 0.2 eV. Each energy had a search for lower electronic states. rev-vdW-DF2's also tested for a magnet, and the other methods have spin only where it found one. Wavenumbers are with the slab held still, so by the reduced mass the stretch of a bond to one of its atoms is too low, by up to about half where that atom is much the lighter. Reactants and products are each at their lowest found, and apart, from runs that aren't among those timed here. Atoms count as bonded within 1.22 times the sum of their covalent radii plus 0.1 Å, and hollows of different stacking aren't told apart.", "search": "The learned potential PET-MAD began 18 scans and 40 guesses with the bonds half made, and refined the lowest, which it also tried at 24 other places. Another learned potential climbed from 32 copies of the lowest tops. DFT tried 1 of the lowest paths, and a lower one may exist. Moves between sites and conformers are taken to be faster than the step. One calculator jumped between all these structures, which is the likely cause of any warning on its trajectory's energy.", "known_errors": ["Against 15 barriers of small molecules on Ru, Rh, Ir and NiAl, derived from measurements (three are those of functionals that match molecular beams, one of them RPBE), the mean absolute error was 0.41 eV (46% of the mean size) in rev-vdW-DF2, 0.50 (55%) in r²SCAN+rVV10, 0.35 (39%) in optB88-vdW and 0.16 (18%) in RPBE. On average rev-vdW-DF2 put the 7 from the gas 0.56 eV (77%) too low, the 5 splittings on the surface 0.29 eV (31%) too low and the 3 recombinations 0.28 eV (22%) too high. In rev-vdW-DF2, 29 differences between them of over 0.2 eV (0.87 on average) were 58% off, and 86% had the right sign. So rev-vdW-DF2 missed our pass mark (0.2 eV and 25%, with differences under 50% off and 85% right in sign). RPBE met it. Trends between faces are barely tested. No measured case had a halogen, a precursor or a large ligand, or was on Mo or a silicide.", "In all 26 whole reactions that were checked against tabulated enthalpies (of metal halides, carbonyls and RuO₄), all four methods put the way from the gaseous precursor to the film too far uphill, by a mean 1.6 to 1.9 eV a molecule (47% to 57% of the mean size). Their spread doesn't show this error, and how it's shared among the steps is unknown.", "A random 162 steps were searched again on PET-MAD alone, about three times as hard and from another seed. In rev-vdW-DF2 its top was over 0.1 eV lower (about 14% of a typical barrier) in 24, and that much higher in 11. Only 10 of the lower ones were converged saddles that lead to the products, and those were at most 0.5 eV lower.", "As a test of the program alone, VASP made r²SCAN+rVV10 single points on the same structures for 1099 steps of smaller fragments without spin. Its barriers differed from our DFT code's by a mean 0.004 eV (0.6% of their mean size), and by at most 0.03."], "outcome": "The top is a saddle that was converged on DFT's forces, with a negative curvature along its mode. DFT relaxations from its two sides gave the structures before and after it. Those could stop at 0.05 eV/Å, so either may be a shelf and no true minimum.", "top_above_the_reactants_eV": {"rev-vdW-DF2": 3.21, "r²SCAN+rVV10": 3.11, "optB88-vdW": 3.12, "RPBE": 3.19, "range": "0.10 eV, 3% of their mean size (0.10 eV without RPBE)"}, "reaction_energy_eV": {"rev-vdW-DF2": 3.09, "r²SCAN+rVV10": 2.91, "optB88-vdW": 2.98, "RPBE": 3.06, "range": "0.18 eV, 6% of their mean size (0.18 eV without RPBE)", "signs": "agree"}, "rates": {"about": "By transition-state theory, at kT/h over the highest in free energy of the top and the two sides, with no tunnelling, diffusion or count of equivalent paths. Where two fragments meet, a constant is per site, and is to be multiplied by both coverages. The adsorbate's atoms vibrate harmonically on a rigid slab, with imaginary modes and those under 50 cm⁻¹ raised to that, which understates the entropy of what is loosely bound.", "°C": [200, 300, 400], "forward": {"rev-vdW-DF2_zero_point_change_to_the_top_eV": -0.03, "rev-vdW-DF2_prefactor_over_the_top_at_300_°C_per_s": "2.5e+12", "log10_rate_constant_per_s": {"rev-vdW-DF2": [-21.5, -15.5, -11.4], "r²SCAN+rVV10": [-20.5, -14.7, -10.6], "optB88-vdW": [-20.5, -14.8, -10.7], "RPBE": [-21.3, -15.4, -11.3], "range": [1.0, 0.8, 0.8], "range_without_RPBE": [1.0, 0.8, 0.8]}}, "backward": {"rev-vdW-DF2_zero_point_change_to_the_top_eV": -0.02, "rev-vdW-DF2_prefactor_over_the_top_at_300_°C_per_s": "2.3e+12", "log10_rate_constant_per_s": {"rev-vdW-DF2": [11.3, 11.5, 11.6], "r²SCAN+rVV10": [10.4, 10.7, 11.0], "optB88-vdW": [11.1, 11.3, 11.5], "RPBE": [11.1, 11.4, 11.5], "range": [0.9, 0.8, 0.6], "range_without_RPBE": [0.9, 0.8, 0.6]}}}, "in_rev-vdW-DF2": {"apart": {"HfN*": "Hf to 4 Hf and 1 N; N to 1 Hf", "Hf*": "Hf to 4 Hf and 1 N", "N*": "N to 2 Hf"}, "along_the_path": {"before": {"eV_against_the_top_on_the_structures_mesh": -3.15, "parting_Hf1–N2_Å": 1.87, "bonded": "Hf to 4 Hf and 1 N; N to 1 Hf"}, "top": {"eV_against_the_top_on_the_structures_mesh": 0.0, "parting_Hf1–N2_Å": 2.97, "bonded": "Hf to 4 Hf and 1 N; N to 2 Hf"}, "after": {"eV_against_the_top_on_the_structures_mesh": -0.15, "parting_Hf1–N2_Å": 3.75, "bonded": "Hf to 4 Hf and 1 N; N to 2 Hf"}}, "at_the_top": {"bonds_to_the_slab_Å": {"Hf1–N(s)": [2.08], "Hf1–Hf(s)": [2.87, 3.02, 3.21, 3.26], "N2–Hf(s)": [2.03, 2.07]}, "bader_charge_e": -0.94, "bader_charges_e": {"Hf1": 0.48, "N2": -1.42}, "work_function_eV": {"clean": 2.87, "with_it": 3.28}, "d_band_centre_of_the_bonded_atoms_when_clean_eV": 1.44, "moment_of_the_cell_μB": 1.09, "largest_move_of_a_slab_atom_Å": 0.57, "wavenumbers_cm-1": "41i 73 147 250 351 557", "structure_Å": "Hf1 0.00 0.00 2.02; N2 2.90 -0.54 1.64; Hf(s) 0.70 2.04 -0.08; Hf(s) 1.76 -1.15 0.06; Hf(s) -2.40 0.93 0.02; Hf(s) -1.30 -2.12 -0.01; N(s) -0.28 -0.05 -0.04; Hf(s) 4.45 -0.12 0.34"}}, "run_times": ["a search for a fragment's poses with the learned potential PET-MAD (82 atoms): 117 s on 16 vCPUs (AMD EPYC).", "a search for a step's saddles with the learned potential PET-MAD (82 atoms): 375 s on 16 vCPUs (Intel Xeon).", "rev-vdW-DF2 search for a saddle and its ends in our DFT code, with the learned potential PET-MAD choosing the steps (82 atoms): 1,494 s on 16 vCPUs (Intel Xeon).", "rev-vdW-DF2 relaxation of a slab in our DFT code (80 atoms): 41 s on 16 vCPUs (AMD EPYC).", "rev-vdW-DF2 single point on a slab in our DFT code, with a search for lower electronic states, 3 runs (80 to 82 atoms): 29 to 590 s each on 16 vCPUs (AMD EPYC, Intel Xeon).", "r²SCAN+rVV10 single point on a slab in our DFT code, with a search for lower electronic states, 2 runs (80 to 82 atoms): 399 to 1,020 s each on 16 vCPUs (AMD EPYC, Intel Xeon).", "optB88-vdW single point on a slab in our DFT code, with a search for lower electronic states, 2 runs (80 to 82 atoms): 164 to 378 s each on 16 vCPUs (AMD EPYC, Intel Xeon).", "RPBE single point on a slab in our DFT code, with a search for lower electronic states, 2 runs (80 to 82 atoms): 51 to 634 s each on 16 vCPUs (AMD EPYC, Intel Xeon).", "searches for saddles and their ends with a learned potential, and not DFT (82 atoms): 16 s on one shared H100.", "rev-vdW-DF2 force constants of an adsorbate by finite differences in our DFT code (82 atoms): 762 s on 16 vCPUs (Intel Xeon)."]}